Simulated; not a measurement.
{"formula": "RbAgThS3", "space_group": "Cmcm", "property": "spin–orbit splittings at the band edges", "method": {"name": "r²SCAN with spin–orbit coupling", "program": "dft", "known_error": "In our tests on 11 semiconductors with no atom heavier than tellurium, r²SCAN's split-off energies were typically 5% under the measured ones (in Carrier and Wei, arXiv:cond-mat/0403409), while its gaps are usually too narrow, and its spin splittings have had only one test against measurement (Sakano et al., arXiv:1205.3005)."}, "notes": ["The bands, and so the gap, were made self-consistent with spin–orbit coupling, with no atom moved.", "The crystal has an inversion, which with time reversal keeps every level twofold, so no band's spins are split.", "Coordinates of k are in the reciprocal axes of the conventional cell.", "The remaining notes are on the crystal's structure and ground state.", "r²SCAN+rVV10 puts Cu's and Ag's filled d levels too high, so such a compound's gap is typically 0.6 to 1.1 eV too narrow, and can close."], "structure": {"cell": {"a": 4.197, "b": 14.301, "c": 10.709}, "sites": [["Rb", "4c", 0, 0.2583, 0.25], ["Ag", "4c", 0, 0.5424, 0.25], ["Th", "4a", 0, 0, 0], ["S", "4c", 0, 0.9378, 0.25], ["S", "8f", 0, 0.3737, 0.5452]], "relaxed_in": "r²SCAN+rVV10", "starting_structure": "a calculated one from the Open Quantum Materials Database"}, "values": {"r²SCAN_gap_without_the_coupling_eV": 2.88, "r²SCAN_gap_with_the_coupling_eV": 2.87, "valence_top_at": "Γ", "conduction_bottom_at": "zone-boundary point k = (0, 1, 0)", "valence_spin_splitting_meV": 0, "valence_spin_splitting_coefficient_α_eV_Å": 0, "conduction_spin_splitting_meV": 0, "conduction_spin_splitting_coefficient_α_eV_Å": 0}, "ground_state": {"method": "r²SCAN+rVV10", "program": "dft", "energy_above_hull_meV_per_atom": 0, "magnetic_order": "none"}, "notes_on_the_results": {"notes": ["Without the coupling, the conduction edge at the zone-boundary point k = (0, 1, 0) has three levels within 290 meV. With it, the second pair of levels there lies 236 meV higher than the first, and the third 324 meV higher. The closest fit to one threefold level has a split-off energy of 119 meV. That doesn't count as a value, since they may be unrelated f levels of Th.", "Without the coupling, the valence edge isn't a threefold level that lies clear of the other bands, so it gets no split-off energy."]}, "run_times": {"this_property": ["r²SCAN single point, 2 runs (12 atoms): 10 s (48 k-points) and 22 s (144 k-points) on 4 vCPUs (Intel Xeon).", "r²SCAN single point with band energies (12 atoms, 48 k-points, bands at 52 k-points): 5 s on 16 vCPUs (Intel Xeon).", "r²SCAN single point with band energies (12 atoms, 48 k-points, bands at 8 k-points): 13 s on 4 vCPUs (Intel Xeon).", "r²SCAN+SOC single point with band energies (12 atoms, 48 k-points, with a search for the band edges over many further k-points): 10 s on 16 vCPUs (AMD EPYC).", "Together these used 7.0 vCPU-minutes."]}}